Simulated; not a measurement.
{"formula": "Ca2Cd2As3", "space_group": "C2/m", "property": "orbital make-up of the electronic states", "method": {"name": "r²SCAN, with Löwdin's projections of the states", "program": "our DFT code", "known_error": "In our tests on 61 crystals, our DFT code and VASP agreed within 0.05 eV on a centre and 1 point on a share nine times in ten, but another choice of orbitals often changes a share by 10 to 60% of itself, and typically moves a centre by 0.1 eV, or by 0.3 for an early metal's d and 0.7 for a metal's p."}, "notes": ["Our DFT code projects the states on free atoms' orbitals, made orthogonal by Löwdin's method, and our own script averages over energy, so counts and shares are approximate.", "A shell's centre is the mean energy of the middle 80% of its filled states, over all its element's atoms, and its marks are the means around their 10% and 90% points. Its count includes its share of the bonds, so a formally empty shell has one too.", "In our tests against measurement (in arXiv:1505.05245 and arXiv:2007.11150), r²SCAN put the d states of Zn and Cd 1.6 to 3.2 eV too high.", "Energies are from the valence-band top, and states are counted down to −17 eV. A shell may have gaps between its marks, so its centre is a mean and needn't be a level. Weight in a distant band can pull a mark far out, and the centre too.", "The shares of the highest filled and the lowest empty state are means over any states that are degenerate with them. Those within 0.3 eV can differ, since a flatter band nearby can outweigh that state.", "The rest of the states lies in shells that aren't named, such as most elements' outer s, or in no orbital, as between the atoms. Most metals' empty p shells aren't projected on, so their neighbours' counts and shares take in part of that weight.", "The empty d shell of Ca is projected on for the shares, and not for the counts.", "The d shell of Ca is wide enough to take in part of the neighbours' states, so its weight in the filled states can be too high."], "structure": {"cell": {"a": 15.975, "b": 4.372, "c": 11.996, "beta": 125.96}, "sites": [["Ca", "4i", 0.112, 0, 0.4593], ["Ca", "4i", 0.2324, 0, 0.8272], ["Cd", "4i", 0.0885, 0, 0.1587], ["Cd", "4i", 0.4501, 0, 0.1869], ["As", "4i", 0.1337, 0, 0.9766], ["As", "4i", 0.3396, 0, 0.6792], ["As", "4i", 0.4144, 0, 0.384]], "relaxed_in": "r²SCAN", "starting_structure": "a calculated one, made by putting other elements into a structure from the Materials Project or the Crystallography Open Database and relaxing it with the learned potential PET-OMat"}, "values": {"filled_shells": {"Cd 4d": {"electrons_per_atom": 10.0, "centre_eV": -9.16, "lower_mark_eV": -9.7, "upper_mark_eV": -8.7}, "As 4s": {"electrons_per_atom": 1.8, "centre_eV": -10.77, "lower_mark_eV": -12.1, "upper_mark_eV": -7.1}, "As 4p": {"electrons_per_atom": 4.6, "centre_eV": -2.54, "lower_mark_eV": -5.0, "upper_mark_eV": -1.0}}, "shares_within_0.3_eV_of_the_valence_band_top_percent": {"As 4p": 84, "Ca 3d": 10, "Cd 4d": 2, "the rest": 3}, "shares_within_0.3_eV_of_the_conduction_band_bottom_percent": {"As 4p": 36, "Ca 3d": 27, "As 4s": 13, "Cd 4d": 1, "the rest": 24}, "shares_of_the_highest_filled_state_percent": {"As 4p": 91, "Ca 3d": 5, "Cd 4d": 2, "the rest": 2}, "shares_of_the_lowest_empty_state_percent": {"As 4p": 27, "As 4s": 19, "Ca 3d": 19, "Cd 4d": 1, "the rest": 34}}, "ground_state": {"method": "r²SCAN", "program": "our DFT code", "energy_above_hull_meV_per_atom": 23, "magnetic_order": "none"}, "notes_on_the_results": {"notes": ["The remaining notes are on the crystal's structure and ground state.", "At its size, the gap in r²SCAN is typically 20 to 40% too narrow, by our tests, and can be under half the real one."]}, "run_times": {"this_property": ["Our DFT code, r²SCAN single point with density of states, 2 runs (14 atoms, 7×7×7 k-mesh, 14×14×14 k-mesh for the density of states): 2.0 to 4.8 min each on 16 vCPUs.", "Of these, the runs added for the analysis of the shells (methods run: r²SCAN) used 77 vCPU-minutes.", "Of these, the runs added for the analysis of the band edges (methods run: r²SCAN) used 32 vCPU-minutes.", "A calculation may also rest on runs that weren't added for it."]}}